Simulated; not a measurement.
{"formula": "Sr2RhZn3Ga4", "space_group": "P-4m2", "property": "electric field gradients and quadrupole couplings", "method": {"name": "r²SCAN", "program": "dft", "known_error": "In our tests on 74 crystals, 83 quadrupole couplings of various elements lay typically 10% from the measured ones, and within 25% four times in five, though small ones can be far off."}, "notes": ["The gradients are for atoms at rest. Vzz is the tensor's principal value of largest size. A coupling is the size of eQVzz/h, for the isotope's tabulated quadrupole moment Q (Stone, IAEA, INDC(NDS)-0833, 2021). A site's number counts its element's sites in the structure's order."], "caution": "Some of these results are doubtful; see the notes after them.", "values": {"sites": {"Sr": {"Vzz_1e21_V_per_m2": null}, "Rh": {"Vzz_1e21_V_per_m2": 1.91, "asymmetry": 0.0}, "Zn1": {"Vzz_1e21_V_per_m2": 1.79, "asymmetry": 0.0, "isotope": "67Zn", "quadrupole_coupling_size_MHz": 5.28, "highest_NQR_line_MHz": 1.58}, "Zn2": {"Vzz_1e21_V_per_m2": null}, "Ga1": {"Vzz_1e21_V_per_m2": -6.38, "asymmetry": 0.0, "Vzz_axis": "along c", "isotope": "69Ga", "quadrupole_coupling_size_MHz": 26.4, "highest_NQR_line_MHz": 13.2}, "Ga2": {"Vzz_1e21_V_per_m2": -6.13, "asymmetry": 0.0, "Vzz_axis": "along c", "isotope": "69Ga", "quadrupole_coupling_size_MHz": 25.4, "highest_NQR_line_MHz": 12.7}, "Ga3": {"Vzz_1e21_V_per_m2": -2.18, "asymmetry": 0.38, "Vzz_axis": "at right angles to c", "isotope": "69Ga", "quadrupole_coupling_size_MHz": 9.0, "highest_NQR_line_MHz": 4.61}}}, "structure": {"cell": {"a": 4.326, "c": 10.629}, "sites": [["Sr", "2g", 0, 0.5, 0.2466], ["Rh", "1a", 0, 0, 0], ["Zn", "1b", 0.5, 0.5, 0], ["Zn", "2g", 0, 0.5, 0.6359], ["Ga", "1c", 0.5, 0.5, 0.5], ["Ga", "1d", 0, 0, 0.5], ["Ga", "2g", 0, 0.5, 0.8801]], "relaxed_in": "r²SCAN", "starting_structure": "a calculated one from the Alexandria database"}, "ground_state": {"method": "r²SCAN", "program": "dft", "energy_above_hull_meV_per_atom": 65, "magnetic_order": "none"}, "notes_on_the_results": {"notes": ["In 10²¹ V/m², Vzz comes out as −0.1 (asymmetry 0.88) at Sr and −0.39 (asymmetry 0.91) at Zn2. That isn't given as a value, since it changes much with the k-points.", "At Ga1, a coarser mesh of k-points changes the gradient by 5%.", "At Ga3, a coarser mesh of k-points changes the gradient by 8%.", "By Löwdin's projections, Ga1's p orbital along the axis of Vzz holds 1.02 electrons, and the two across it 0.76 each on average; Ga2's p orbital along the axis of Vzz holds 1.01 electrons, and the two across it 0.77 each on average; Ga3's p orbital along the axis of Vzz holds 0.80 electrons, and the two across it 0.93 each on average. These counts move charge from anions to cations, so they compare only between sites with like neighbours, and to about 0.03 electron. In our tests such counts followed large changes of a gradient, but not always those of about 10%.", "At Rh and Zn1, a coarser mesh of k-points may change the gradient by up to a quarter, or by 0.04 × 10²¹ V/m² where it is small.", "Where the asymmetry is near 1, Vzz's sign and axis say little."]}, "run_times": {"this_property": ["r²SCAN single point with electric field gradients, 2 runs (10 atoms): 28 s (968 k-points) and 40 s (1,960 k-points) on 16 vCPUs (Intel Xeon).", "r²SCAN single point (10 atoms, 432 k-points): 33 s on 4 vCPUs (AMD EPYC).", "Together these used 20 vCPU-minutes."]}}